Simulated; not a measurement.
{"formula": "Ag9In2Bi", "space_group": "P4/mmm", "property": "plasma frequency and Fermi velocity", "method": {"name": "r²SCAN", "program": "The DFT code and BoltzTraP2 26.3.1", "known_error": "In our tests on 28 metals, its plasma frequencies missed the measured ones by 13% in the median and were mostly too high, most of all in the magnets Fe and FeSn, at 1.7 and 2.6 times the measured."}, "notes": ["BoltzTraP2 interpolated the bands from 1496 irreducible k-points. The sums over the Fermi surface are at 300 K, without spin–orbit coupling. The plasma frequency is Drude's, unscreened. All electrons are taken to have one mean free path λ, which isn't calculated. Correlations that make electrons heavier are left out."], "values": {"plasma_frequency_eV": 6.47, "rms_fermi_velocity_1e5_m_per_s": 10.5, "resistivity_times_mean_free_path_1e-16_ohm_m2": 12.9, "lowest_plasma_frequency_eV": 5.67, "highest_plasma_frequency_eV": 6.83, "resistivity_times_mean_free_path_along_best_axis_1e-16_ohm_m2": 11.7, "resistivity_times_mean_free_path_along_worst_axis_1e-16_ohm_m2": 16.0}, "structure": {"cell": {"a": 4.214, "c": 12.87}, "sites": [["Ag", "1a", 0, 0, 0], ["Ag", "2e", 0, 0.5, 0.5], ["Ag", "2g", 0, 0, 0.3389], ["Ag", "4i", 0, 0.5, 0.1777], ["In", "2h", 0.5, 0.5, 0.337], ["Bi", "1c", 0.5, 0.5, 0]], "relaxed_in": "r²SCAN", "starting_structure": "a calculated one from the Alexandria database"}, "ground_state": {"method": "r²SCAN", "program": "dft", "energy_above_hull_meV_per_atom": 43, "magnetic_order": "none"}, "notes_on_the_results": {"notes": ["The plasma frequency is 6.83 eV in the ab plane and 5.67 along c, with a root mean square of 6.47. On their own k-mesh, these sums have 0.28 states per eV and atom at the Fermi level.", "The resistivity times λ is 11.7 × 10⁻¹⁶ Ω m² in the ab plane and 16.0 along c, with a harmonic mean of 12.9."]}, "run_times": {"this_property": ["r²SCAN single point with band energies (12 atoms, 196 k-points, bands at 45 k-points): 33 s on 4 vCPUs (Intel Xeon).", "r²SCAN single point with band energies, 9 runs (12 atoms, 196 k-points): from 10 s (bands at 105 k-points) to 38 s (bands at 320 k-points) on 16 vCPUs, summing to 3.9 min.", "BoltzTraP2, band interpolation and Boltzmann transport, 5 runs (12 atoms, 7 bands): from 12 s (105 irreducible k-points) to 27 s (1,496 irreducible k-points) on 4 vCPUs (Intel Xeon), summing to 85 s.", "Together these used 69 vCPU-minutes."]}}